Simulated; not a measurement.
{"formula": "Ag2Zn3", "space_group": "C2/m", "property": "relaxed structure and formation energy", "method": {"name": "r²SCAN", "program": "dft", "known_error": "On alloys and other crystals with few anions or none in our tests, it missed measured formation enthalpies by 0.05 eV per atom and volumes by 1.5% on average. Its competing phases and elements may have used any of our builds. Put on one zero, their energies agreed within 0.13 meV per atom in nine of ten, but about one magnetic run in fifty ended in another state."}, "notes": ["The hull is built from a list of measured and predicted phases of these elements, in the same method. Most of those were relaxed by a learned potential and then loosely by DFT, which in a few left the potential's cell as it was.", "In our tests the cohesive energies of 22 transition metals missed by 0.4 eV per atom on average, and a compound carries its elements' errors in proportion.", "The states at the Fermi level are averaged over about 0.1 eV.", "A label such as Zn1 counts that element's sites, in the structure's order.", "The formation energy is relative to fcc Ag and hcp Zn.", "Our list of phases has no other structure of this formula, so none was compared."], "structure": {"cell": {"a": 9.783, "b": 3.072, "c": 6.998, "beta": 133.62}, "sites": [["Ag", "4i", 0.1938, 0, 0.7811], ["Zn", "2a", 0, 0, 0], ["Zn", "4i", 0.3999, 0, 0.6154]], "relaxed_in": "r²SCAN", "before_relaxation": {"source": "a calculated one from the Alexandria database", "space_group": "C2/m", "cell": {"a": 9.437, "b": 2.863, "c": 6.972, "beta": 122.04}, "sites": [["Ag", "4i", 0.1932, 0, 0.7874], ["Zn", "2a", 0, 0, 0], ["Zn", "4i", 0.3967, 0, 0.606]]}}, "values": {"formation_energy_eV_per_atom": -0.023, "energy_above_hull_meV_per_atom": 27, "cohesive_energy_eV_per_atom": 2.05, "band_gap_eV": 0.0, "states_at_fermi_level_per_eV_per_atom": 0.21, "unenhanced_sommerfeld_coefficient_mJ_per_K2_per_mol_of_atoms": 0.5, "density_g_per_cm3": 8.99, "volume_Å3_per_atom": 15.22, "magnetic_order": "none", "dimensions_of_bonding": 3, "is_polar": false, "nearest_neighbours_Å": {"Zn–Zn": 2.63, "Ag–Zn": 2.71}, "neighbours": {"Ag": "9 Zn at 2.71 to 3.24 Å and 5 Ag (2 at 2.88, 1 at 3.05 and 2 at 3.07 Å)", "Zn1": "6 Zn (4 at 2.63 and 2 at 3.07 Å) and 6 Ag (4 at 2.71 and 2 at 3.15 Å)", "Zn2": "6 Zn (2 at 2.63, 2 at 2.65 and 2 at 3.07 Å) and 5 Ag (2 at 2.71, 2 at 2.72 and 1 at 2.94 Å)"}, "lowest_mixture_of_other_formulas": [{"formula": "Ag6Zn7", "space_group": "R-3m", "share_of_atoms": 0.52, "formation_energy_eV_per_atom": -0.052, "structure_is_from": "Alexandria"}, {"formula": "AgZn2", "space_group": "Fd-3m", "share_of_atoms": 0.48, "formation_energy_eV_per_atom": -0.048, "structure_is_by_analogy": true}], "energy_above_that_mixture_meV_per_atom": 27}, "notes_on_the_results": {"notes": ["DFT reaches this structure both by itself and after a learned potential has taken the relaxation's first steps. No distortion of lower symmetry was looked for, except any that an order of spins or orbitals brings, so the crystal may be unstable against one.", "No lower state came from starting with parallel spins."]}, "run_times": {"relaxation_and_ground_state": ["The learned potential PET-MAD, first guess at the structure, which DFT may not use (5 atoms): 13 s on 4 vCPUs (AMD EPYC).", "r²SCAN single point, 10 runs (5 atoms): from 6 s (108 k-points, spin-polarised) to 18 s (1,176 k-points) on 4 vCPUs (AMD EPYC), summing to 1.9 min.", "r²SCAN relaxation, 5 runs (5 atoms): from 7 s (540 k-points, 5 steps) to 26 s (1,176 k-points, 12 steps) on 16 vCPUs (AMD EPYC), summing to 80 s.", "r²SCAN relaxation, 2 runs (5 atoms, 200 k-points): 6 s (2 steps) and 13 s (6 steps) on 4 vCPUs (AMD EPYC).", "r²SCAN single point with band energies (5 atoms, 648 k-points, bands at 792 k-points): 9 s on 16 vCPUs (AMD EPYC).", "Together these used 33 vCPU-minutes."]}}